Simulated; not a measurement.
{"formula": "Sc2GeTe4", "space_group": "C2/m", "property": "point defect", "of": {"defect": "Sc on Ge's site"}, "method": {"name": "DD-RSH-CAM supercell at one k-point, with the atoms held where r²SCAN+rVV10 left them after a search in PBEsol, and corrected for its size", "program": "VASP 6.6.1, with our DFT code for the band gap and the permittivities, and pydefect 0.10.1 for the correction"}, "notes": ["Charges from +1 to −1 were calculated, in a supercell of 56 atoms whose images lie 11.0 Å apart. There, at one mean-value k-point, away from Γ, VASP relaxed ten defect structures with PBEsol, and then, with r²SCAN+rVV10, the best at each charge that the defect held. A relaxation stops, often at its first step in the second functional, once it is predicted to gain under 4 meV more in the first or 8 meV in the second, and that gain is counted. One that runs out of steps may have up to 50 meV left. The size correction (after Kumagai and Oba) uses a static permittivity of 24 to 72 by axis.", "VASP then ran DD-RSH-CAM on two of the defect's structures and on the perfect cell, with the atoms held. Those are the states that were stable in r²SCAN or might become so, with any other spin that lay lowest in PBEsol but that neither of the two could hold, and the hybrid hasn't tested any other charge. The valence-band top is the perfect cell's highest level, moved by r²SCAN's step from its k-point to the true top, and the gap of 0.8 eV is DD-RSH-CAM's by our DFT code. These values leave out spin–orbit coupling, which narrows the ground state's gap by 0.12 eV. DD-RSH-CAM's share of exact exchange falls from 100% at short range to 7% at long range, which is the inverse of the crystal's electronic permittivity, and is half way between at 0.4 Å.", "Only the nearest neighbours are listed, so longer bonds may be left out.", "A shallow level's depth isn't the hybrid's own, since the model takes its mass and permittivity from the study in r²SCAN.", "The remaining notes are on the crystal's structure and ground state.", "With spin–orbit coupling a gap in r²SCAN+rVV10 is usually too narrow, so it needn't be nearer the real one than the gap without."], "caution": "Some of these results are doubtful; see the notes after them.", "values": {"host_band_gap_eV": 0.76, "stable_charges": [1, 0], "transition_levels": [{"charges": "+1/0", "above_valence_band_eV": 0.76, "below_conduction_band_eV": 0.0, "kind": "shallow donor"}]}, "structure": {"cell": {"a": 15.418, "b": 4.139, "c": 7.21, "beta": 116.27}, "sites": [["Sc", "4i", 0.2596, 0, 0.2782], ["Ge", "2a", 0, 0, 0], ["Te", "4i", 0.1211, 0, 0.4554], ["Te", "4i", 0.3653, 0, 0.0242]], "relaxed_in": "r²SCAN+rVV10", "starting_structure": "a calculated one from the Alexandria database"}, "ground_state": {"method": "r²SCAN+rVV10", "program": "our DFT code", "energy_above_hull_meV_per_atom": 52, "magnetic_order": "none"}, "notes_on_the_results": {"notes": ["As the Fermi level rises through the gap, the defect's charge goes from +1 to 0. (+1/0) is shallow: no deeper state of its electron was found, and a hydrogen-like model with a calculated band mass of 0.32 free-electron masses binds it by under 0.01 eV. No negative state was found to be stable in the gap.", "Counting from the valence-band top, the study from r²SCAN+rVV10's energies, in HSE06's gap of 0.8 eV, has (+1/0) shallow, under 0.01 eV from the conduction-band bottom by a hydrogen-like model.", "At a charge of +1, it has 6 Te at 2.93 Å and 2 Sc at 3.60 Å, where Ge had 6 Te at 2.99 Å and 2 Sc at 3.60 Å.", "Where Sc has a partly filled d or f shell, its levels are less sure, since its structures and spins come from semilocal functionals, and a hybrid too can misplace such a shell. At a charge of −1 the extra electrons spread widely from each of the search's usual starting structures that settled in PBEsol, whose conduction band lies too low. A DX centre isn't ruled out.", "The remaining notes are on the crystal's structure and ground state.", "In r²SCAN+rVV10, a gap as narrow as this crystal's is often half the real one, or less."], "on_the_method": {"known_error": "This sort of defect wasn't checked systematically, but donors' levels deeper than 0.1 eV were 0.4 eV from measured ones on average, and anion vacancies' 0.2 eV."}}, "run_times": {"this_property": ["Our DFT code, r²SCAN DFPT permittivity and Born charges with their ground state (7 atoms, 135 k-points, 525-point k-mesh for the density and further k-points of its own for the field's response): 71 s on 16 vCPUs (AMD EPYC).", "Our DFT code, RPA@r²SCAN dielectric matrix at one q-point with its ground state (7 atoms, 4 k-points, 861 empty bands, 150 eV screening cutoff): 20 s on 16 vCPUs (AMD EPYC).", "Our DFT code, DD-RSH-CAM single point (7 atoms, 80 k-points): 97 s on 16 vCPUs (AMD EPYC).", "Our DFT code, DD-RSH-CAM's screened stand-in single point with band energies (7 atoms, 80 k-points, bands at 5 k-points): 2.9 min on 16 vCPUs (AMD EPYC).", "Our DFT code, r²SCAN single point, 2 runs (7 atoms): 8 s (48 k-points) and 14 s (200 k-points) on 4 vCPUs.", "Our DFT code, r²SCAN single point with band energies, 3 runs (7 atoms, 135 k-points): from 15 s (bands at 205 k-points) to 39 s (bands at 52 k-points) on 4 vCPUs, summing to 74 s.", "Our DFT code, HSE06 single point with band energies (7 atoms, 80 k-points, bands at 5 k-points): 1.9 min on 16 vCPUs (AMD EPYC).", "Our DFT code, r²SCAN single point with band energies (7 atoms, 108 k-points, bands at 4 k-points): 11 s on 4 vCPUs (AMD EPYC).", "Our DFT code, r²SCAN DFPT Γ-point phonons, permittivity and Born charges with their ground state (7 atoms, 135 k-points, 525-point k-mesh for the density and further k-points of its own for the field's response): 1.7 min on 16 vCPUs (Intel Xeon).", "pydefect, finite-size charge corrections, 10 runs: 2 to 3 s each on 4 vCPUs (AMD EPYC), summing to 24 s.", "Its runs, timed or not, include those on the perfect crystal, and the semilocal search for the defect's structures."]}}